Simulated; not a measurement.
{"formula": "ScVTe2O8", "space_group": "P2_1/c", "property": "point defect", "of": {"defect": "F on O's site", "site": ["O", "4e", 0.0309, 0.0986, 0.5708]}, "method": {"name": "r²SCAN+rVV10 supercell at one k-point, searched from several starting structures in PBEsol, corrected for its size, and set against HSE06's band edges", "program": "VASP 6.6.1, with our DFT code for the band edges and the permittivity, and pydefect 0.10.1 for the correction"}, "notes": ["Only the nearest neighbours are listed, so longer bonds may be left out.", "The remaining notes are on the crystal's structure and ground state.", "In our tests on thirteen oxides of pentavalent V, the gap in r²SCAN was from 13% narrower than the measured one to 30% wider, and more often wider."], "caution": "Some of these results are doubtful; see the notes after them.", "structure": {"cell": {"a": 7.786, "b": 5.072, "c": 17.851, "beta": 112.03}, "sites": [["Sc", "4e", 0.0205, 0.2278, 0.1745], ["V", "4e", 0.2891, 0.2091, 0.4273], ["Te", "4e", 0.2059, 0.6551, 0.0663], ["Te", "4e", 0.3505, 0.7389, 0.2798], ["O", "4e", 0.0309, 0.0986, 0.5708], ["O", "4e", 0.1043, 0.0877, 0.904], ["O", "4e", 0.1152, 0.5641, 0.2521], ["O", "4e", 0.2426, 0.5656, 0.8614], ["O", "4e", 0.2621, 0.0359, 0.2156], ["O", "4e", 0.3424, 0.0926, 0.5295], ["O", "4e", 0.3633, 0.5705, 0.1763], ["O", "4e", 0.46, 0.1262, 0.919]], "relaxed_in": "r²SCAN+rVV10", "starting_structure": "a calculated one from the Materials Project"}, "values": {"stable_charges": null, "transition_levels": null, "formation_energy_with_fermi_level_at_valence_band_top_eV": null, "formation_energy_with_fermi_level_in_mid_gap_eV": null}, "ground_state": {"method": "r²SCAN+rVV10", "program": "our DFT code", "energy_above_hull_meV_per_atom": 0, "magnetic_order": "none"}, "notes_on_the_results": {"notes": ["Charges from +1 to −1 were calculated, in a supercell of 96 atoms whose images lie 9.3 Å apart. There, at one mean-value k-point, away from Γ, VASP relaxed 13 defect structures with PBEsol, and then, with r²SCAN+rVV10, the best at each charge that the defect held. A relaxation stops, often at its first step in the second functional, once it is predicted to gain under 4 meV more in the first or 8 meV in the second, and that gain is counted. One that runs out of steps may have up to 50 meV left. The size correction (after Kumagai and Oba) uses a static permittivity of 14 to 26 by axis. Of three sites it is on the one that is lowest at a charge of +1, by 0.08 and 0.41 eV in PBEsol. Its other charges were started only there, and on another site its levels may differ. Of the eight sites that O has, only three were calculated.", "The band edges are HSE06's, by our DFT code, 4.0 eV apart. Aligned by the mean electrostatic potential, HSE06's valence-band top lies 0.52 eV below r²SCAN+rVV10's, and its conduction-band bottom 0.50 eV above r²SCAN+rVV10's, whose gap is 2.97 eV with the supercell's settings. These values leave out spin–orbit coupling, which hardly changes the ground state's gap. Unless it is said below, a deep level stays put while those edges move, so its depth changes by that edge's shift.", "The defect's levels aren't settled, since at a charge of 0 a run didn't finish or didn't settle.", "The study goes on without counting those runs of the defect, so none of the numbers below is settled. As the Fermi level rises through the gap, the defect's charge goes from +1 to 0. (+1/0) lies 2.88 eV above the valence-band top and 1.12 eV below the conduction-band bottom. A missing state could only deepen the donor level.", "At a charge of +1, it has 1 Sc at 2.07 Å and 1 Te at 2.24 Å, where O had 1 Te at 1.90 Å and 1 Sc at 2.08 Å. At a charge of 0, with one unpaired electron and 85% of the atoms' spin on one V, it has 1 Sc at 2.05 Å and 1 Te at 2.32 Å, where O had 1 Te at 1.90 Å and 1 Sc at 2.08 Å.", "Formation energy, not settled: 0.02 eV with the Fermi level in mid-gap (−1.98 eV at the valence-band top and 0.90 eV at the conduction-band bottom), under the conditions of growth that favour the defect most, with chemical potentials, counted from the elements at 0 K, of −3.16 eV for F and −1.68 eV for O, in equilibrium with elemental Te, solid TeO₂ from the Materials Project, solid ScF₃ from the Materials Project and solid VO(TeO₃) from the Materials Project. Where the energy is below zero, the defect would form until it had moved the Fermi level.", "At a charge of 0 the defect can capture a hole from the valence-band top, which frees 2.88 eV. Its luminescence isn't settled, since its levels aren't, so these numbers are only for information. The atoms then move, by 2.8 amu^½ Å in mass-weighted distance, and give 0.98 eV to phonons, so the emission peaks at 1.90 eV. Of that relaxation, 0.22 eV is the correction for the cell's size, mostly for the ions' polarisation beyond it. The motion and its forces are only those within the cell. By the forces that set off that motion, the phonons' mean energy is 81 meV, and so the Huang–Rhys factor is 12. That makes the band 0.66 eV wide at half its height in the cold, and 0.69 eV at 300 K. The two states' parabolas cross 0.93 eV up, which is the classical barrier to capture without light. Any error in HSE06's gap passes into these energies.", "At a charge of 0 at least one starting structure didn't settle, or rearranged the whole cell, and is left out."], "on_the_method": {"known_error": "Twenty donors' levels were 0.15 eV from measured ones on average, but the seven deeper than 0.1 eV were 0.4 off and the worst 1.4; formation energies were 0.5 eV off for Schottky and Frenkel pairs, nearly all in halides, and a like calculation of neutral oxygen vacancies was 0.8 eV off."}}, "run_times": {"this_property": ["Our DFT code, r²SCAN single point, 2 runs (48 atoms): 14 s (18 k-points) and 27 s (70 k-points) on 16 vCPUs (AMD EPYC).", "Our DFT code, r²SCAN single point with band energies, 3 runs (48 atoms, 18 k-points): from 30 s (bands at 42 k-points) to 32 s (bands at 33 k-points) on 16 vCPUs (AMD EPYC), summing to 92 s.", "Our DFT code, HSE06 single point with band energies (48 atoms, 8 k-points, bands at 4 k-points): 4.1 min on 16 vCPUs (AMD EPYC).", "Our DFT code, r²SCAN single point with band energies (48 atoms, 32 k-points, bands at 4 k-points): 28 s on 16 vCPUs (Intel Xeon).", "Our DFT code, r²SCAN DFPT Γ-point phonons, permittivity and Born charges with their ground state (48 atoms, 18 k-points, further k-points of its own for the field's response): 5.2 min on 16 vCPUs (Intel Xeon).", "pydefect, finite-size charge corrections, 14 runs: 2 to 4 s each on 4 vCPUs (AMD EPYC), summing to 39 s.", "Its runs, timed or not, include those on the perfect crystal, and any on an element, but not those behind its hull of competing phases."]}}